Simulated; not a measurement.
{"formula": "TaWNi6", "space_group": "Pmm2", "property": "optical response and colour of a metal", "method": {"name": "r²SCAN", "program": "dft", "known_error": "In our tests on 21 metals, its reflectance near 633 nm missed the measured one by 4 percentage points in the median, but by 19 to 28 in copper, TiN and AuAl₂, and in an earlier test by 38 in VN."}, "notes": ["The spectrum is that of independent particles, without local fields or spin–orbit coupling. The free electrons' damping isn't calculated, but taken as 0.1 eV. The transitions between bands are smeared by 0.1 eV, and their lifetimes, which would smooth peaks and dips, are left out.", "A reflectance is a flat surface's at normal incidence, and the colour is that of its mirror reflection in daylight. They and ε are means over polarisations. The film is free-standing and has that mean ε, and the sunlight is AM1.5G. The sphere is far smaller than the wavelength, and a value for a range is a mean over photon energy.", "The lowest plasmon is taken as the first energy at which ε₁ rises through zero with an ε₂ under 2, or under 5 if that zero is sharp. The strongest peak of energy loss can lie far higher. Over 8 eV ε₁ often grazes zero, so the plasmon can be many eV wide, and another zero could have counted. Its energy hasn't been tested against measurement."], "values": {"unscreened_plasma_energy_of_free_electrons_eV": 3.3, "least_unscreened_plasma_energy_over_polarisations_eV": 2.42, "polarisation_of_plasmon_and_onset": "along b", "lowest_plasmon_eV": 16.25, "interband_onset_eV": null, "reflectance_percent": {"450 nm": 59, "550 nm": 59, "633 nm": 59, "650 nm": 59}, "permittivity_at_633_nm": {"ε1": 11, "ε2": 35}, "interband_ε2": {"0.5 eV": 39, "0.75 eV": 31, "1 eV": 35, "1.25 eV": 34, "1.5 eV": 33, "2 eV": 34, "3 eV": 29, "5 eV": 11}, "colour_CIELAB": {"L*": 81, "a*": 0, "b*": 0, "C*": 0}, "sunlight_absorbed_by_an_opaque_piece_percent": 41, "daylight_through_a_10_nm_film_percent": 12, "width_of_hyperbolic_range_eV": 0.0, "absorption_of_a_small_sphere_in_water_um2_per_um3": {"400 to 700 nm": 7.9, "700 to 1350 nm": 3.1}, "mean_interband_ε2_from_800_to_2500_nm": 34}, "structure": {"cell": {"a": 4.212, "b": 5.02, "c": 4.454}, "sites": [["Ta", "1a", 0, 0, 0], ["W", "1d", 0.5, 0.5, 0.3034], ["Ni", "1b", 0, 0.5, 0.987], ["Ni", "1c", 0.5, 0, 0.3304], ["Ni", "2g", 0, 0.2556, 0.4929], ["Ni", "2h", 0.5, 0.2535, 0.8096]], "relaxed_in": "r²SCAN", "starting_structure": "a calculated one, made by putting other elements into a structure from the Materials Project or the Crystallography Open Database and relaxing it with the learned potential PET-OMat"}, "ground_state": {"method": "r²SCAN", "program": "dft", "energy_above_hull_meV_per_atom": 0, "magnetic_order": "none"}, "notes_on_the_results": {"notes": ["The free electrons' plasma energy is 3.30 eV (3.0 along a, 4.3 along b and 2.4 along c). The plasmon is given for light polarised along b, where the crystal conducts best. That polarisation's ε₁ first rises through zero at 0.76 eV, but with an ε₂ of 44 that is too damped to count as a plasmon. The lowest zero that is sharp, or has little loss, is the plasmon at 16.25 eV.", "For light polarised along b, the ε₂ of the transitions between bands is already over 1 at 0.3 eV, the lowest energy that is looked at, so no onset is given. A clear window, in which it stays under 1 just above the plasmon, is looked for only where the plasmon lies under 5 eV.", "At 633 nm, depending on the polarisation, it reflects 61% along a, 57% along b and 59% along c, a contrast of 3 points by the unrounded values.", "The absorption of a small sphere of it in water has no strong, clear peak between 0.5 and 5 eV, but rises to 48 μm² per μm³ by 5 eV. The sphere's plasmon needs ε₁ near −3.5 and a small ε₂.", "From 2.60 eV to 3.07 eV, ε₁ is negative for one polarisation and positive for another, and that is the widest of several such stretches. But to count as hyperbolic it has to be larger in size than ε₂ in both, and no such range is 0.05 eV wide. Within that stretch it comes nearest at 2.80 eV, where ε is 3.7 + 27i along a, −4.2 + 30i along b and 3.1 + 31i along c."]}, "run_times": {"this_property": ["r²SCAN single point with independent-particle optics (8 atoms, 588 k-points, 71 empty bands, k·p interpolation between the k-points): 72 min on 4 vCPUs (AMD EPYC)."]}}